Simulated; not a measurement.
{"formula": "Cs2Hg6S7", "space_group": "P4_2nm", "property": "Bader charges", "method": {"name": "r²SCAN+rVV10, with Bader's analysis of the density", "program": "our DFT code", "known_error": "In our tests on over 100 crystals, our DFT code's and VASP's mean charges of an element differed by 0.01 e in the median, and by about 0.3 e at most, in perchlorates, where our DFT code's match a calculation with all the electrons."}, "notes": ["Sites are numbered by element in the order of the structure's list, and are given only where an element's atoms differ by 0.05 e or more.", "A Bader charge is not an oxidation state: in a salt it's usually smaller, and in an alloy it also counts how the atoms share the space.", "Our own script averages the atoms' charges, and gives any maximum of the density on a bond between two like atoms of a non-metal or metalloid to those atoms.", "The values leave out spin–orbit coupling.", "The remaining notes are on the crystal's structure and ground state.", "Without spin–orbit coupling, a narrow gap in r²SCAN+rVV10 of a compound of Sb, Te, Hg or Tl can be too wide as well as too narrow."], "structure": {"cell": {"a": 14.006, "c": 4.173}, "sites": [["Cs", "4c", 0.1694, 0.1694, 0], ["Hg", "4c", 0.4014, 0.4014, 0.1083], ["Hg", "8d", 0.0749, 0.652, 0.0085], ["S", "2a", 0, 0, 0.284], ["S", "4c", 0.3163, 0.3163, 0.5061], ["S", "8d", 0.0205, 0.3062, 0.5077]], "relaxed_in": "r²SCAN+rVV10", "starting_structure": "a measured one from the Crystallography Open Database"}, "values": {"mean_charges_e": {"Cs": 0.82, "Hg": 0.54, "S": -0.7}, "charges_of_unlike_sites_e": {"S1": -0.66, "S2": -0.74, "S3": -0.69}, "mean_basin_volumes_Å3": {"Cs": 35.3, "Hg": 25.2, "S": 26.8}}, "ground_state": {"method": "r²SCAN+rVV10", "program": "our DFT code", "energy_above_hull_meV_per_atom": 5, "magnetic_order": "none"}, "run_times": {"this_property": ["Our DFT code, r²SCAN+rVV10 single point with Bader charges (30 atoms, 81 k-points): 39 s on 16 vCPUs (AMD EPYC)."]}}